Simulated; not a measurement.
{"formula": "Ba4OBr6", "space_group": "P6_3mc", "property": "spin–orbit splittings at the band edges", "method": {"name": "r²SCAN with spin–orbit coupling", "program": "dft", "known_error": "In our tests on 11 semiconductors with no atom heavier than tellurium, r²SCAN's split-off energies were typically 5% under the measured ones (in Carrier and Wei, arXiv:cond-mat/0403409), while its gaps are usually too narrow, and its spin splittings have had only one test against measurement (Sakano et al., arXiv:1205.3005)."}, "notes": ["The bands, and so the gap, were made self-consistent with spin–orbit coupling, with no atom moved.", "The remaining notes are on the crystal's structure and ground state.", "The gap of a halide in r²SCAN+rVV10 is typically 25 to 35% too narrow, by our tests."], "structure": {"cell": {"a": 10.326, "c": 7.861}, "sites": [["Ba", "2b", "1/3", "2/3", 0], ["Ba", "6c", 0.1989, 0.8011, 0.4179], ["O", "2b", "1/3", "2/3", 0.3189], ["Br", "6c", 0.1413, 0.8587, 0.0228], ["Br", "6c", 0.4703, 0.5297, 0.7106]], "relaxed_in": "r²SCAN+rVV10", "starting_structure": "a calculated one from the Materials Project"}, "values": {"r²SCAN_gap_without_the_coupling_eV": 5.09, "r²SCAN_gap_with_the_coupling_eV": 5.07, "valence_top_at": "H", "conduction_bottom_at": "Γ", "valence_spin_splitting_meV": 0, "conduction_spin_splitting_meV": 0, "conduction_spin_splitting_coefficient_α_eV_Å": "under 0.05"}, "ground_state": {"method": "r²SCAN+rVV10", "program": "dft", "energy_above_hull_meV_per_atom": 0, "magnetic_order": "none"}, "notes_on_the_results": {"notes": ["Without the coupling, neither edge is a threefold level that lies clear of the other bands, so no split-off energy is given.", "Spins at the valence edge: the band's two branches lie within 1 meV of each other. The edge is a valley away from the k-points at which time reversal makes them meet, so it has no linear coefficient.", "Spins at the conduction edge: the band's two branches lie within 1 meV of each other. Near Γ they have no splitting that is linear in k, or one with a coefficient under 0.05 eV Å. The fit gives about 0.006, which is too small to be resolved here."]}, "run_times": {"this_property": ["r²SCAN single point, 2 runs (22 atoms): 23 s (3×3×3 k-mesh) and 39 s (80 k-points) on 4 vCPUs (AMD EPYC).", "r²SCAN single point with band energies, 2 runs (22 atoms, 3×3×3 k-mesh): 15 s (bands at 17 k-points) and 20 s (bands at 25 k-points) on 16 vCPUs (AMD EPYC).", "r²SCAN+SOC single point with band energies (22 atoms, 3×3×3 k-mesh, with a search for the band edges over many further k-points): 2.3 min on 16 vCPUs (AMD EPYC).", "Together these used 50 vCPU-minutes."]}}